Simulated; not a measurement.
{"formula": "Cr3GaN", "space_group": "P-4m2", "property": "Bader charges", "method": {"name": "r²SCAN, with Bader's analysis of the density", "program": "our DFT code", "known_error": "In our tests on over 100 crystals, our DFT code's and VASP's mean charges of an element differed by 0.01 e in the median, and by about 0.3 e at most, in perchlorates, where our DFT code's match a calculation with all the electrons."}, "notes": ["A Bader charge is not an oxidation state: in a salt it's usually smaller, and in an alloy it also counts how the atoms share the space.", "Our own script averages the atoms' charges, and gives any maximum of the density on a bond between two like atoms of a non-metal or metalloid to those atoms.", "Electrons between the atoms, as in an electride, count as an atom's unless the density has a maximum there.", "The remaining notes are on the crystal's structure and ground state.", "A non-collinear magnetic order, of which none was calculated, may be lower.", "r²SCAN can give a metal moments that are too large, or that the real one lacks, and can choose the wrong order.", "r²SCAN puts the magnetic metals Cr, Fe and Co too low in energy beside many of their compounds, so this crystal's energy above the hull may be too high."], "values": {"mean_charges_e": {"Cr": 0.8, "Ga": -0.69, "N": -1.73}, "mean_basin_volumes_Å3": {"Cr": 11.4, "Ga": 18.6, "N": 9.8}}, "structure": {"cell": {"a": 3.977, "c": 3.963}, "sites": [["Cr", "1a", 0, 0, 0], ["Cr", "2g", 0, 0.5, 0.445], ["Ga", "1b", 0.5, 0.5, 0], ["N", "1d", 0, 0, 0.5]], "relaxed_in": "r²SCAN", "starting_structure": "a calculated one from the Materials Project"}, "ground_state": {"method": "r²SCAN", "program": "our DFT code", "energy_above_hull_meV_per_atom": 41, "magnetic_order": "antiferromagnetic"}, "notes_on_the_results": {"notes": ["The remaining notes are on the crystal's structure and ground state.", "The crystal's relaxation began in space group Pm-3m with 5 atoms in the primitive cell, and didn't keep that symmetry."]}, "run_times": {"this_property": ["Our DFT code, r²SCAN single point with Bader charges (10 atoms, 810 k-points, spin-polarised): 25 s on 16 vCPUs (Intel Xeon)."]}}